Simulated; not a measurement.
{"formula": "CuZnW2O8", "space_group": "P1", "property": "band gap", "method": {"name": "HSE06, without phonons or spin–orbit coupling, but for the values that name the coupling", "program": "dft", "known_error": "In our tests on nine magnetic oxides of copper, HSE06's gap was always wider than the measured one, by 1.4 eV on average."}, "notes": ["Whether the gap is direct is judged in the zone of the magnetic cell, which is twice as large as the crystal's primitive cell and folds its bands.", "Excitations within a partly filled d shell can absorb light far below this gap.", "That is with the moments along c, and is only an estimate, since a magnet's band edges may be other states in the two methods.", "The remaining notes are on the crystal's structure and ground state.", "r²SCAN can choose the wrong magnetic order, or give one to a crystal that really has none."], "structure": {"cell": {"a": 4.688, "b": 4.884, "c": 5.808, "alpha": 88.83, "beta": 85.09, "gamma": 88.15}, "sites": [["Cu", "1a", 0, 0, 0], ["Zn", "1a", 0.9919, 0.485, 0.6511], ["W", "1a", 0.4917, 0.5083, 0.1599], ["W", "1a", 0.5128, 0.0003, 0.5175], ["O", "1a", 0.2388, 0.149, 0.7252], ["O", "1a", 0.2492, 0.6704, 0.9769], ["O", "1a", 0.289, 0.6886, 0.4508], ["O", "1a", 0.2891, 0.2024, 0.2498], ["O", "1a", 0.7225, 0.3128, 0.4427], ["O", "1a", 0.7217, 0.8235, 0.2225], ["O", "1a", 0.7504, 0.8315, 0.6982], ["O", "1a", 0.7666, 0.3416, 0.9657]], "relaxed_in": "r²SCAN", "starting_structure": "a calculated one from the Materials Project"}, "values": {"band_gap_eV": 3.6, "gap_type": "indirect", "least_direct_gap_eV": 3.72, "band_gap_with_spin_orbit_eV": 3.58, "sizes_of_the_largest_moments_within_atomic_spheres_μB": {"Cu": 0.78}}, "ground_state": {"method": "r²SCAN", "program": "dft", "energy_above_hull_meV_per_atom": 8, "band_gap_eV": 1.19, "band_gap_with_spin_orbit_eV": 1.17, "magnetic_order": "antiferromagnetic"}, "notes_on_the_results": {"notes": ["The gap with spin–orbit coupling is HSE06's, less the 0.02 eV that the coupling takes from the gap in r²SCAN on this structure."]}, "run_times": {"this_property": ["HSE06 single point with band energies (24 atoms, 40 k-points, bands at 5 k-points, spin-polarised): 3.0 min on 16 vCPUs (AMD EPYC)."]}}